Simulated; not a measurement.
{"formula": "Cu2NpCl6", "space_group": "P2_1/c", "property": "band gap", "method": {"name": "HSE06, without phonons or spin–orbit coupling", "program": "dft", "known_error": "We have no test on such magnets, and in our tests on four magnetic dioxides of actinides HSE06 missed the measured gap by 0.3 eV on average."}, "notes": ["Spin–orbit coupling, which is left out, splits a partly filled f shell, and may change this gap markedly.", "Coordinates of k are in the reciprocal axes of the conventional cell.", "The remaining notes are on the crystal's structure and ground state.", "r²SCAN binds monovalent Cu in halides too weakly against divalent Cu and the metal, by 0.3 to 0.5 eV for each Cu atom in our tests against measurement. So it makes the real CuCl, CuBr and CuI unstable, and halides with less Cu too stable.", "A partly filled 5f shell has several states in r²SCAN, and a calculation can end in one that is up to 0.1 eV per atom above the lowest, with another gap and another ranking of the magnetic orders.", "The ground state's moments on neptunium are the spins alone, without the orbital moments that spin–orbit coupling brings. The real moments on neptunium, and their order, may be quite different, or they may vanish.", "r²SCAN puts the filled 5f levels of neptunium too high and the empty ones too low, so the real gap may be much wider than r²SCAN's, as it was by 1.5 to 2 eV in our tests of three dioxides.", "r²SCAN+rVV10 can choose the wrong magnetic order, or give one to a crystal that really has none."], "caution": "The crystal's structure or ground state is in some doubt; see the notes after the results.", "values": {"band_gap_eV": 2.27, "gap_type": "direct", "valence_top_at": "zone-boundary point k = (0.5, 0, 0)", "conduction_bottom_at": "zone-boundary point k = (0.5, 0, 0)", "least_direct_gap_eV": 2.27, "band_gap_with_spin_orbit_eV": null}, "structure": {"cell": {"a": 6.137, "b": 6.291, "c": 12.491, "beta": 116.8}, "sites": [["Cu", "4e", 0.4434, 0.1587, 0.8463], ["Np", "2a", 0, 0, 0], ["Cl", "4e", 0.062, 0.1774, 0.8256], ["Cl", "4e", 0.2584, 0.6692, 0.0008], ["Cl", "4e", 0.4129, 0.1727, 0.1657]], "relaxed_in": "r²SCAN+rVV10", "starting_structure": "a calculated one from the Alexandria database"}, "ground_state": {"method": "r²SCAN+rVV10", "program": "dft", "energy_above_hull_meV_per_atom": 23, "band_gap_eV": 1.02, "band_gap_with_spin_orbit_eV": 0.92, "magnetic_order": "ferromagnetic", "kind_of_order_is_decided_in_this_method": false}, "notes_on_the_results": {"notes": ["Both edges belong to the majority spin.", "HSE06 with spin–orbit coupling isn't set up here for magnets. The change that the coupling makes in r²SCAN+rVV10 would leave a gap of 2.17 eV, but what it does to this partly filled shell there needn't hold in HSE06.", "The remaining notes are on the crystal's structure and ground state.", "The crystal's relaxation moved far from the starting structure.", "The crystal's strongest bonds, judged by their lengths, formed chains before its relaxation, and now form a three-dimensional network.", "The magnetic order is undecided, since the lowest states are too close to rank with confidence."]}, "run_times": {"this_property": ["HSE06 single point with band energies, 2 runs (18 atoms, 18 k-points, bands at 8 k-points, spin-polarised): 8.2 to 11 min each on 16 vCPUs.", "PBEsol+U single point, 3 runs (18 atoms, 8 k-points, spin-polarised): 22 s to 2.2 min each on 4 vCPUs (AMD EPYC), summing to 3.4 min.", "PBEsol+U search for the lowest filling of the orbitals (18 atoms, 8 k-points, spin-polarised, light settings): 6.3 min on 4 vCPUs (Intel Xeon).", "Together these used 5.8 vCPU-hours."]}}